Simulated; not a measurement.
{"formula": "LaSc3S6", "space_group": "P2_1/m", "property": "infrared spectrum", "method": {"name": "r²SCAN, from the harmonic vibrations at Γ and the Born charges", "program": "dft", "known_error": "In our tests of r²SCAN on 200 measured infrared and Raman lines of 41 crystals, half of the frequencies were within 1.6% and nine in ten within 7%, soft ones worst, but no intensity was compared with a measurement."}, "notes": ["By symmetry, the optical modes are 20Ag + 10Bg, seen in Raman spectra alone; and 9Au + 18Bu, seen in infrared spectra alone.", "Only a few kinds of bond are examined in naming a mode's motion, so it may also stretch others.", "The lines are at their harmonic, transverse frequencies. Stability away from Γ wasn't calculated. Intensities are areas, averaged over directions and for a mole of the formula as it's written. A relative one has the largest as 100, and is null where symmetry forbids the line. Brackets give the direction of the field that is absorbed. Only the main shares of the kinetic energy are given."], "values": {"infrared_active_lines": 27, "strongest_line_cm-1": 261, "its_intensity_km_per_mol": 950, "total_intensity_km_per_mol": 7390, "highest_polar_longitudinal_frequency_cm-1": 392, "lines": [{"frequency_cm-1": 75, "symmetry": "Au (∥ b)", "relative_intensity": 0, "raman_active": false, "kinetic_energy": "Sc 46%, S 39%"}, {"frequency_cm-1": 85, "symmetry": "Ag", "relative_intensity": null, "raman_active": true, "kinetic_energy": "La 66%, Sc 18%, S 16%"}, {"frequency_cm-1": 86, "symmetry": "Bg", "relative_intensity": null, "raman_active": true, "kinetic_energy": "La 91%"}, {"frequency_cm-1": 90, "symmetry": "Bu (⊥ b)", "relative_intensity": 0, "raman_active": false, "kinetic_energy": "S 34%, La 34%, Sc 32%"}, {"frequency_cm-1": 98, "symmetry": "Ag", "relative_intensity": null, "raman_active": true, "kinetic_energy": "Sc 44%, La 35%, S 22%"}, {"frequency_cm-1": 98, "symmetry": "Au (∥ b)", "relative_intensity": 0, "raman_active": false, "kinetic_energy": "Sc 56%, S 34%"}, {"frequency_cm-1": 104, "symmetry": "Bu (⊥ b)", "relative_intensity": 2, "raman_active": false, "kinetic_energy": "Sc 44%, S 29%, La 26%"}, {"frequency_cm-1": 104, "symmetry": "Bg", "relative_intensity": null, "raman_active": true, "kinetic_energy": "Sc 64%, S 36%"}, {"frequency_cm-1": 105, "symmetry": "Au (∥ b)", "relative_intensity": 0, "raman_active": false, "kinetic_energy": "Sc 42%, La 35%, S 23%"}, {"frequency_cm-1": 115, "symmetry": "Bg", "relative_intensity": null, "raman_active": true, "kinetic_energy": "Sc 65%, S 33%"}, {"frequency_cm-1": 124, "symmetry": "Ag", "relative_intensity": null, "raman_active": true, "kinetic_energy": "Sc 49%, S 35%, La 16%"}, {"frequency_cm-1": 128, "symmetry": "Bg", "relative_intensity": null, "raman_active": true, "kinetic_energy": "Sc 75%, S 23%"}, {"frequency_cm-1": 139, "symmetry": "Bu (⊥ b)", "relative_intensity": 0, "raman_active": false, "kinetic_energy": "S 53%, Sc 37%"}, {"frequency_cm-1": 140, "symmetry": "Ag", "relative_intensity": null, "raman_active": true, "kinetic_energy": "S 42%, Sc 41%, La 17%"}, {"frequency_cm-1": 151, "symmetry": "Ag", "relative_intensity": null, "raman_active": true, "kinetic_energy": "La 42%, Sc 31%, S 27%"}, {"frequency_cm-1": 162, "symmetry": "Bu (⊥ b)", "relative_intensity": 8, "raman_active": false, "kinetic_energy": "S 38%, Sc 32%, La 31%"}, {"frequency_cm-1": 171, "symmetry": "Ag", "relative_intensity": null, "raman_active": true, "kinetic_energy": "S 65%, Sc 30%"}, {"frequency_cm-1": 176, "symmetry": "Bu (⊥ b)", "relative_intensity": 28, "raman_active": false, "kinetic_energy": "S 46%, Sc 36%, La 18%"}, {"frequency_cm-1": 182, "symmetry": "Ag", "relative_intensity": null, "raman_active": true, "kinetic_energy": "S 51%, Sc 43%"}, {"frequency_cm-1": 185, "symmetry": "Bu (⊥ b)", "relative_intensity": 49, "raman_active": false, "kinetic_energy": "S 57%, Sc 33%"}, {"frequency_cm-1": 189, "symmetry": "Ag", "relative_intensity": null, "raman_active": true, "kinetic_energy": "S 53%, Sc 46%"}, {"frequency_cm-1": 195, "symmetry": "Bu (⊥ b)", "relative_intensity": 39, "raman_active": false, "kinetic_energy": "S 73%, Sc 26%", "motion": "stretches Sc–S"}, {"frequency_cm-1": 196, "symmetry": "Au (∥ b)", "relative_intensity": 53, "raman_active": false, "kinetic_energy": "S 91%"}, {"frequency_cm-1": 205, "symmetry": "Ag", "relative_intensity": null, "raman_active": true, "kinetic_energy": "S 65%, Sc 34%", "motion": "stretches Sc–S"}, {"frequency_cm-1": 205, "symmetry": "Bu (⊥ b)", "relative_intensity": 19, "raman_active": false, "kinetic_energy": "S 70%, Sc 30%"}, {"frequency_cm-1": 211, "symmetry": "Bg", "relative_intensity": null, "raman_active": true, "kinetic_energy": "S 92%"}, {"frequency_cm-1": 213, "symmetry": "Ag", "relative_intensity": null, "raman_active": true, "kinetic_energy": "S 77%, Sc 20%"}, {"frequency_cm-1": 220, "symmetry": "Bu (⊥ b)", "relative_intensity": 20, "raman_active": false, "kinetic_energy": "S 80%, Sc 19%", "motion": "stretches Sc–S"}, {"frequency_cm-1": 224, "symmetry": "Au (∥ b)", "relative_intensity": 70, "raman_active": false, "kinetic_energy": "S 81%, Sc 17%", "motion": "stretches Sc–S"}, {"frequency_cm-1": 227, "symmetry": "Bg", "relative_intensity": null, "raman_active": true, "kinetic_energy": "S 94%"}, {"frequency_cm-1": 232, "symmetry": "Au (∥ b)", "relative_intensity": 37, "raman_active": false, "kinetic_energy": "S 94%"}, {"frequency_cm-1": 234, "symmetry": "Au (∥ b)", "relative_intensity": 53, "raman_active": false, "kinetic_energy": "S 60%, Sc 40%", "motion": "stretches Sc–S"}, {"frequency_cm-1": 234, "symmetry": "Bg", "relative_intensity": null, "raman_active": true, "kinetic_energy": "S 80%, Sc 20%", "motion": "stretches Sc–S"}, {"frequency_cm-1": 237, "symmetry": "Bu (⊥ b)", "relative_intensity": 47, "raman_active": false, "kinetic_energy": "S 77%, Sc 23%"}, {"frequency_cm-1": 239, "symmetry": "Ag", "relative_intensity": null, "raman_active": true, "kinetic_energy": "S 90%"}, {"frequency_cm-1": 240, "symmetry": "Bg", "relative_intensity": null, "raman_active": true, "kinetic_energy": "S 90%", "motion": "stretches Sc–S"}, {"frequency_cm-1": 247, "symmetry": "Bu (⊥ b)", "relative_intensity": 74, "raman_active": false, "kinetic_energy": "S 58%, Sc 41%", "motion": "stretches Sc–S"}, {"frequency_cm-1": 248, "symmetry": "Au (∥ b)", "relative_intensity": 10, "raman_active": false, "kinetic_energy": "S 65%, Sc 35%", "motion": "stretches Sc–S"}, {"frequency_cm-1": 250, "symmetry": "Ag", "relative_intensity": null, "raman_active": true, "kinetic_energy": "S 83%, Sc 16%", "motion": "stretches Sc–S"}, {"frequency_cm-1": 253, "symmetry": "Ag", "relative_intensity": null, "raman_active": true, "kinetic_energy": "S 87%"}, {"frequency_cm-1": 261, "symmetry": "Bu (⊥ b)", "relative_intensity": 100, "raman_active": false, "kinetic_energy": "S 74%, Sc 24%", "motion": "stretches Sc–S"}, {"frequency_cm-1": 262, "symmetry": "Bg", "relative_intensity": null, "raman_active": true, "kinetic_energy": "S 76%, Sc 24%", "motion": "stretches Sc–S"}, {"frequency_cm-1": 265, "symmetry": "Au (∥ b)", "relative_intensity": 71, "raman_active": false, "kinetic_energy": "S 72%, Sc 28%", "motion": "stretches Sc–S"}, {"frequency_cm-1": 267, "symmetry": "Bg", "relative_intensity": null, "raman_active": true, "kinetic_energy": "S 70%, Sc 30%", "motion": "stretches Sc–S"}, {"frequency_cm-1": 271, "symmetry": "Bu (⊥ b)", "relative_intensity": 36, "raman_active": false, "kinetic_energy": "S 66%, Sc 34%", "motion": "stretches Sc–S"}, {"frequency_cm-1": 272, "symmetry": "Ag", "relative_intensity": null, "raman_active": true, "kinetic_energy": "S 85%, Sc 15%", "motion": "stretches Sc–S"}, {"frequency_cm-1": 278, "symmetry": "Ag", "relative_intensity": null, "raman_active": true, "kinetic_energy": "S 64%, Sc 35%", "motion": "stretches Sc–S"}, {"frequency_cm-1": 288, "symmetry": "Bu (⊥ b)", "relative_intensity": 4, "raman_active": false, "kinetic_energy": "S 83%, Sc 16%", "motion": "stretches Sc–S"}, {"frequency_cm-1": 306, "symmetry": "Ag", "relative_intensity": null, "raman_active": true, "kinetic_energy": "S 65%, Sc 34%", "motion": "stretches Sc–S"}, {"frequency_cm-1": 312, "symmetry": "Bu (⊥ b)", "relative_intensity": 10, "raman_active": false, "kinetic_energy": "S 86%"}, {"frequency_cm-1": 312, "symmetry": "Ag", "relative_intensity": null, "raman_active": true, "kinetic_energy": "S 51%, Sc 48%", "motion": "stretches Sc–S"}, {"frequency_cm-1": 322, "symmetry": "Ag", "relative_intensity": null, "raman_active": true, "kinetic_energy": "S 77%, Sc 22%", "motion": "stretches Sc–S"}, {"frequency_cm-1": 328, "symmetry": "Bu (⊥ b)", "relative_intensity": 6, "raman_active": false, "kinetic_energy": "S 75%, Sc 24%", "motion": "stretches Sc–S"}, {"frequency_cm-1": 341, "symmetry": "Bu (⊥ b)", "relative_intensity": 17, "raman_active": false, "kinetic_energy": "S 60%, Sc 38%", "motion": "stretches Sc–S"}, {"frequency_cm-1": 352, "symmetry": "Ag", "relative_intensity": null, "raman_active": true, "kinetic_energy": "S 73%, Sc 27%", "motion": "stretches Sc–S"}, {"frequency_cm-1": 354, "symmetry": "Bu (⊥ b)", "relative_intensity": 24, "raman_active": false, "kinetic_energy": "S 60%, Sc 39%", "motion": "stretches Sc–S"}, {"frequency_cm-1": 364, "symmetry": "Ag", "relative_intensity": null, "raman_active": true, "kinetic_energy": "S 72%, Sc 27%", "motion": "stretches Sc–S"}]}, "structure": {"cell": {"a": 10.72, "b": 3.838, "c": 10.926, "beta": 109.42}, "sites": [["La", "2e", 0.0553, 0.25, 0.2008], ["Sc", "2e", 0.1612, 0.25, 0.5912], ["Sc", "2e", 0.4513, 0.25, 0.3364], ["Sc", "2e", 0.6766, 0.25, 0.9986], ["S", "2e", 0.1286, 0.25, 0.9649], ["S", "2e", 0.3892, 0.25, 0.5536], ["S", "2e", 0.477, 0.25, 0.1117], ["S", "2e", 0.7189, 0.25, 0.7654], ["S", "2e", 0.7952, 0.25, 0.252], ["S", "2e", 0.9189, 0.25, 0.5847]], "relaxed_in": "r²SCAN", "starting_structure": "a calculated one from the Alexandria database"}, "ground_state": {"method": "r²SCAN", "program": "dft", "energy_above_hull_meV_per_atom": 32, "magnetic_order": "none"}, "notes_on_the_results": {"notes": ["The Born charges, as means over directions and each element's atoms, are 4.18 for La, 3.91 for Sc and −2.65 for S. A line's dipole needn't follow from the mean Born charges, since their principal values run from 2.86 to 4.64 for Sc and from −3.33 to −1.71 for S.", "The remaining notes are on the crystal's structure and ground state.", "At its size, the gap in r²SCAN is typically 20 to 40% too narrow, by our tests, and can be under half the real one."]}, "run_times": {"this_property": ["r²SCAN DFPT Γ-point phonons, permittivity and Born charges with their ground state (20 atoms, 56 k-points, further k-points of its own for the field's response): 3.0 min on 16 vCPUs (Intel Xeon)."]}}